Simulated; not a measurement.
{"formula": "Y8CN3S3", "space_group": "R-3m", "property": "Bader charges", "method": {"name": "r²SCAN, with Bader's analysis of the density", "program": "our DFT code", "known_error": "In our tests on over 100 crystals, our DFT code's and VASP's mean charges of an element differed by 0.01 e in the median, and by about 0.3 e at most, in perchlorates, where our DFT code's match a calculation with all the electrons."}, "notes": ["Sites are numbered by element in the order of the structure's list, and are given only where an element's atoms differ by 0.05 e or more.", "A Bader charge is not an oxidation state: in a salt it's usually smaller, and in an alloy it also counts how the atoms share the space.", "Our own script averages the atoms' charges, and gives any maximum of the density on a bond between two like atoms of a non-metal or metalloid to those atoms.", "Electrons between the atoms, as in an electride, count as an atom's unless the density has a maximum there."], "structure": {"cell": {"a": 7.245, "c": 18.627}, "sites": [["Y", "6c", 0, 0, 0.2642], ["Y", "18h", 0.1655, 0.8345, 0.5954], ["C", "3a", 0, 0, 0], ["N", "9e", 0.5, 0, 0], ["S", "9d", 0.5, 0, 0.5]], "relaxed_in": "r²SCAN", "starting_structure": "a calculated one from the Alexandria database"}, "values": {"mean_charges_e": {"Y": 1.69, "C": -2.29, "N": -2.06, "S": -1.6}, "charges_of_unlike_sites_e": {"Y1": 1.84, "Y2": 1.64}, "mean_basin_volumes_Å3": {"Y": 16.1, "C": 19.8, "N": 17.4, "S": 26.0}, "electrons_outside_the_atoms_per_formula_unit": 0.27}, "ground_state": {"method": "r²SCAN", "program": "our DFT code", "energy_above_hull_meV_per_atom": 26, "magnetic_order": "none"}, "notes_on_the_results": {"notes": ["The density has maxima away from the nuclei, whose 0.27 electrons per formula unit belong to no atom."]}, "run_times": {"this_property": ["Our DFT code, r²SCAN single point with Bader charges (15 atoms, 7×7×7 k-mesh): 11 s on 16 vCPUs (AMD EPYC)."]}}